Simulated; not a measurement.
{"formula": "NaCaScBr6", "space_group": "P-31c", "property": "refractive index and optical absorption", "method": {"name": "r²SCAN+rVV10 by independent particles, moved to HSE06's gap, without excitons, local fields, phonons or spin–orbit coupling", "program": "dft", "known_error": "In our tests on 54 crystals with direct gaps over 1.2 eV, it missed the refractive index measured below the gap by 3% on average, while Abbe numbers were about a quarter too high, and absorption near the edge was often only half the measured."}, "notes": ["The onsets rest on HSE06's gap, which is too narrow in such halides, and leave out excitons, which lower a real edge and so take back part of that error. In our tests on five, that gap lay from 1.5 eV under the measured edge of absorption to 0.3 above it.", "The remaining notes are on the crystal's structure and ground state.", "The gap of a halide in r²SCAN+rVV10 is typically 25 to 35% too narrow, by our tests."], "caution": "Some of these results are doubtful; see the notes after them.", "structure": {"cell": {"a": 7.04, "c": 12.665}, "sites": [["Na", "2b", 0, 0, 0], ["Ca", "2c", "1/3", "2/3", 0.25], ["Sc", "2d", "2/3", "1/3", 0.25], ["Br", "12i", 0.0238, 0.3628, 0.6281]], "relaxed_in": "r²SCAN+rVV10", "starting_structure": "a calculated one from the Alexandria database"}, "values": {"refractive_index_at_long_wavelengths": 1.83, "electronic_permittivity": 3.35, "refractive_index_at_589_nm": 1.88, "refractive_index_at_589_nm_by_polarisation": {"across c": 1.88, "along c": 1.87}, "birefringence_at_long_wavelengths": 0.012, "birefringence_at_589_nm": 0.012, "abbe_number": 25, "onset_of_direct_absorption_at_1_per_μm_eV": 4.61, "onset_above_band_gap_eV": 0.12, "onset_of_direct_absorption_at_10_per_μm_eV": 4.68, "direct_absorption_at_589_nm_per_μm": 0, "efficiency_of_an_ideal_solar_cell_0.5_μm_thick_by_direct_absorption_percent": 0.0}, "ground_state": {"method": "r²SCAN+rVV10", "program": "dft", "energy_above_hull_meV_per_atom": 8, "magnetic_order": "none"}, "notes_on_the_results": {"notes": ["Every transition is moved up by 1.02 eV, which makes the least direct gap 4.61 eV, as in HSE06. The band gap in HSE06 is 4.49 eV, and without phonons nothing is absorbed between the two.", "The transition across r²SCAN+rVV10's least direct gap, at Γ, is weak: its Kane energy 2|p|²/m is 0.44 eV, as a mean over polarisations (0.00 across c and 1.3 along c). The first transition at that point whose mean Kane energy is 1 eV or more lies 0.48 eV higher. But absorption is strong just above that gap, so the transition across the least direct gap doesn't describe the edge.", "Up to 12 eV, the mean ε₂, smoothed by 0.1 eV, has 5 peaks, of which the lowest in energy and the most prominent are 2.2 at 4.8 eV, 2.9 at 5.4 eV, 4.0 at 7.7 eV and 4.1 at 9.1 eV.", "Spin–orbit coupling, which is left out, narrows the band gap by 0.10 eV, and may move the onsets by as much."]}, "run_times": {"this_property": ["HSE06 single point with band energies (18 atoms, 12 k-points, bands at 2 k-points): 13 s on 16 vCPUs (AMD EPYC).", "r²SCAN+rVV10 single point with independent-particle optics (18 atoms, 48 k-points, 187 bands, k·p interpolation between the k-points): 1.9 min on 4 vCPUs (Intel Xeon).", "r²SCAN+rVV10 single point with independent-particle optics (18 atoms, 48 k-points, 1 k-point for the optics, 66 empty bands): 33 s on 4 vCPUs (AMD EPYC).", "Together these used 13 vCPU-minutes."]}}